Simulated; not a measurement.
{"formula": "LaNb6Sn6", "space_group": "Immm", "property": "Bader charges", "method": {"name": "r²SCAN, with Bader's analysis of the density", "program": "our DFT code", "known_error": "In our tests on over 100 crystals, our DFT code's and VASP's mean charges of an element differed by 0.01 e in the median, and by about 0.3 e at most, in perchlorates, where our DFT code's match a calculation with all the electrons."}, "notes": ["Sites are numbered by element in the order of the structure's list, and are given only where an element's atoms differ by 0.05 e or more.", "A Bader charge is not an oxidation state: in a salt it's usually smaller, and in an alloy it also counts how the atoms share the space.", "Our own script averages the atoms' charges, and gives any maximum of the density on a bond between two like atoms of a non-metal or metalloid to those atoms.", "Electrons between the atoms, as in an electride, count as an atom's unless the density has a maximum there.", "The values leave out spin–orbit coupling."], "values": {"mean_charges_e": {"La": 1.37, "Nb": 0.47, "Sn": -0.7}, "charges_of_unlike_sites_e": {"Sn1": -0.66, "Sn2": -0.64, "Sn3": -0.81}, "mean_basin_volumes_Å3": {"La": 22.0, "Nb": 17.9, "Sn": 25.5}}, "structure": {"cell": {"a": 5.824, "b": 9.636, "c": 10.065}, "sites": [["La", "2a", 0, 0, 0], ["Nb", "4h", 0, 0.2472, 0.5], ["Nb", "8k", 0.25, 0.25, 0.25], ["Sn", "4g", 0, 0.3354, 0], ["Sn", "4i", 0, 0, 0.335], ["Sn", "4j", 0.5, 0, 0.1667]], "relaxed_in": "r²SCAN", "starting_structure": "a calculated one from the Alexandria database"}, "ground_state": {"method": "r²SCAN", "program": "our DFT code", "energy_above_hull_meV_per_atom": 0, "magnetic_order": "none"}, "run_times": {"this_property": ["Our DFT code, r²SCAN single point with Bader charges (13 atoms, 320 k-points): 17 s on 16 vCPUs (AMD EPYC)."]}}